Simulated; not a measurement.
{"formula": "Ba2AuGa3Sn4", "space_group": "P-4m2", "property": "Mössbauer parameters", "of": {"nucleus": "119Sn"}, "method": {"name": "r²SCAN", "program": "dft", "known_error": "In our tests its isomer shifts missed 27 measured ones by 0.12 mm/s on average, and its splittings were typically a quarter off, and too large for tin(II)."}, "notes": ["The parameters are for atoms at rest. Velocities are for the γ ray of 23.87 keV. The splitting has the sign of eQVzz, for the excited level's tabulated quadrupole moment Q of −132 mb (Stone, IAEA, INDC(NDS)-0833, 2021). A site's number counts its element's sites in the structure's order.", "The isomer shift is against CaSnO₃ or SnO₂, from the density at the nucleus by a straight line that is fitted to the measured shifts of 27 sites. How well it ranks similar crystals hasn't been tested.", "Spin–orbit coupling is left out, which can move the gradients at and beside Au and Sn. In our tests it moved some heavy elements' by next to nothing, and Bi's in Bi₂Se₃ by over half.", "The remaining notes are on the crystal's structure and ground state.", "r²SCAN puts grey tin, the reference for Sn, about 0.1 eV per atom too far below white tin, the metal (against the real difference in Mehl et al., arXiv:2010.07168). So a metal's formation energy can be about 0.1 eV too high for each Sn atom, as our fit to measured intermetallics also finds, with a wide scatter. That changes its energy above the hull only where elemental Sn is a competing phase."], "values": {"sites": {"Sn1": {"isomer_shift_mm_per_s": 2.42, "quadrupole_splitting_mm_per_s": 1.27, "Vzz_1e21_V_per_m2": -15.3, "asymmetry": 0, "Vzz_axis": "along c"}, "Sn2": {"isomer_shift_mm_per_s": 2.43, "quadrupole_splitting_mm_per_s": 1.34, "Vzz_1e21_V_per_m2": -16.2, "asymmetry": 0, "Vzz_axis": "along c"}, "Sn3": {"isomer_shift_mm_per_s": 1.93, "quadrupole_splitting_mm_per_s": 0.53, "Vzz_1e21_V_per_m2": -6.26, "asymmetry": 0.34, "Vzz_axis": "at right angles to c"}}, "mean_isomer_shift_mm_per_s": 2.18}, "structure": {"cell": {"a": 5.002, "c": 10.79}, "sites": [["Ba", "2g", 0, 0.5, 0.2374], ["Au", "1a", 0, 0, 0], ["Ga", "1b", 0.5, 0.5, 0], ["Ga", "2g", 0, 0.5, 0.6258], ["Sn", "1c", 0.5, 0.5, 0.5], ["Sn", "1d", 0, 0, 0.5], ["Sn", "2g", 0, 0.5, 0.8776]], "relaxed_in": "r²SCAN", "starting_structure": "a calculated one from the Alexandria database"}, "ground_state": {"method": "r²SCAN", "program": "dft", "energy_above_hull_meV_per_atom": 39, "magnetic_order": "none"}, "notes_on_the_results": {"notes": ["By Löwdin's projections, Sn1's valence shell holds 1.40 s and 2.48 p electrons, of which the p orbital along the axis of Vzz holds 0.96 electrons, and the two across it 0.76 each on average; Sn2's valence shell holds 1.41 s and 2.48 p electrons, of which the p orbital along the axis of Vzz holds 0.96 electrons, and the two across it 0.76 each on average; Sn3's valence shell holds 1.31 s and 2.80 p electrons, of which the p orbital along the axis of Vzz holds 1.07 electrons, and the two across it 0.87 each on average. These counts move charge from anions to cations, so they compare only between sites with like neighbours, and to about 0.03 electron. In our tests such counts followed large changes of a gradient, but not always those of about 10%. In a few test crystals an s electron was worth about +3.6 mm/s of shift, and a p electron −0.4."]}, "run_times": {"this_property": ["r²SCAN single point with electric field gradients (10 atoms, 1,440 k-points): 28 s on 16 vCPUs (AMD EPYC).", "r²SCAN single point with electric field gradients (10 atoms, 648 k-points): 54 s on 4 vCPUs (AMD EPYC).", "r²SCAN single point (10 atoms, 384 k-points): 50 s on 4 vCPUs (AMD EPYC).", "Together these used 14 vCPU-minutes."]}}